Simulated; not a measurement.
{"material": "amorphous Hf₅₇Nb₂₃Ti₂₀ oxide", "nominal_atomic_percent": {"Hf": 18.3, "Nb": 7.38, "O": 67.9, "Ti": 6.42}, "how_its_cells_were_made": "The learned potential PET-MAD-S 1.6 cooled 6 melts of about 99 atoms (starting temperature 4300 to 4500 K) at 94 to 290 K/ps, with its pressure corrected to DFT's, to 45% of their starting temperature, and then to 300 K in a few ps. VASP, in r²SCAN+rVV10 without spin, then relaxed each glass's atoms and volume at 0 K. Springs kept the hot anions from pairing. So fast a quench leaves more disorder than a real glass has, and the composition may really crystallise or unmix.", "cell": "Number 6 of 6. One cell's values scatter about the glass's.", "atoms_in_the_cell": {"Hf": 18, "Nb": 8, "O": 68, "Ti": 6}, "structure": {"method": "A learned potential's quench, last relaxed in r²SCAN+rVV10 by our DFT code.", "cubic_cell_side_angstrom": 10.746, "positions_angstrom": {"Hf": [[4.6, 10.47, 10.42], [8.18, 5.92, 5.57], [9.8, 2.59, 4.5], [2.29, 1.9, 1.16], [3.81, 4.72, 0.85], [7.22, 4.06, 3.0], [4.86, 0.54, 3.67], [3.0, 9.1, 6.31], [2.52, 3.29, 4.33], [10.1, 8.34, 4.11], [5.78, 7.51, 10.29], [6.05, 8.16, 7.03], [10.44, 3.51, 8.09], [3.13, 6.17, 8.65], [9.58, 3.55, 0.67], [0.34, 7.96, 10.36], [5.87, 2.26, 1.0], [5.94, 0.76, 7.19]], "Nb": [[9.33, 9.45, 7.66], [8.15, 1.15, 9.72], [4.74, 5.52, 5.5], [1.73, 10.73, 3.84], [6.6, 7.82, 3.38], [3.11, 3.06, 7.95], [8.48, 6.08, 8.9], [1.19, 5.54, 2.74]], "O": [[6.87, 5.81, 9.66], [2.74, 0.58, 10.3], [1.56, 6.66, 9.68], [7.55, 1.67, 8.03], [4.57, 3.94, 4.53], [3.95, 4.81, 7.16], [7.94, 7.61, 7.82], [2.44, 3.89, 2.25], [8.93, 5.03, 7.33], [3.32, 0.07, 5.14], [8.47, 10.1, 9.27], [0.97, 7.16, 3.55], [10.63, 5.52, 1.44], [8.28, 4.1, 4.77], [10.43, 8.14, 8.36], [4.81, 7.27, 8.38], [5.61, 4.32, 1.56], [9.74, 2.18, 9.55], [4.43, 7.53, 5.71], [7.31, 9.97, 6.84], [4.88, 7.53, 2.91], [3.23, 9.69, 2.98], [6.32, 5.79, 6.56], [2.16, 7.22, 6.96], [6.0, 9.65, 3.95], [4.21, 6.32, 10.51], [4.8, 9.8, 7.04], [9.7, 4.7, 9.68], [8.63, 0.99, 4.57], [6.16, 0.97, 10.12], [2.74, 2.69, 6.18], [9.08, 3.08, 2.61], [7.19, 7.82, 5.29], [8.27, 9.21, 3.39], [10.19, 6.71, 5.64], [10.56, 0.09, 7.74], [0.34, 10.04, 10.3], [10.03, 8.36, 1.56], [1.34, 9.26, 5.1], [5.91, 9.25, 9.38], [7.7, 2.74, 0.25], [2.31, 9.86, 8.06], [9.05, 0.52, 0.91], [0.97, 1.73, 4.33], [1.18, 4.79, 7.38], [8.75, 6.77, 3.45], [6.29, 2.2, 2.94], [2.85, 6.22, 1.98], [3.06, 4.31, 9.51], [4.01, 2.71, 0.41], [0.58, 4.28, 4.13], [9.36, 9.34, 5.71], [4.46, 1.84, 8.17], [7.08, 7.57, 1.39], [6.0, 1.07, 5.31], [9.18, 7.11, 10.39], [2.61, 5.43, 4.9], [3.17, 1.66, 3.14], [1.81, 8.43, 0.97], [6.45, 5.78, 4.01], [10.62, 10.16, 3.38], [4.47, 8.72, 0.61], [4.96, 0.45, 1.54], [1.44, 2.22, 8.5], [0.66, 2.8, 0.69], [10.01, 2.72, 6.43], [1.31, 0.34, 1.86], [8.14, 5.08, 1.43]], "Ti": [[3.25, 8.17, 1.92], [10.36, 10.26, 1.44], [8.78, 6.77, 1.53], [1.28, 0.25, 8.96], [7.75, 10.24, 4.87], [1.17, 6.02, 6.03]]}}, "density": {"method": "The volume that VASP's r²SCAN+rVV10 gave after the learned potential's quench.", "known_error": "It was 4% from the measured density (root mean square) in 45 oxide glasses and dense films.", "g_per_cm3": 7.13}, "thermal_conductivity": {"method": "Calculated by the harmonic theory of Allen and Feldman, in r²SCAN+rVV10 without spin, by our plane-wave PAW DFT code. That relaxed the cell's atoms again at its volume, to 0.003 eV/Å, and found its force constants by perturbation theory, at 500 eV and Γ. They were interpolated to 4×4×4 wavevectors, with the long-ranged forces of the Born charges. A mode's diffusivity sums its couplings to the others by the heat flux, and we gave that sum's delta function a Gaussian's standard deviation of 1.1 meV, which is four spacings of the lower half of the modes. The modes have Bose–Einstein statistics, and the structure is frozen at every temperature. Anharmonicity, the long free paths of sound waves, any electrons' heat and a film's interfaces are left out.", "known_error": "It usually reads low, and it failed its check on films. For about 55 bulk oxide glasses at room temperature, it gave a median 0.8 of the measured value, and 0.65 to 1.1 for eight in ten. About a quarter of those were measured as diffusivities, which we multiplied by our own heat capacities. For 19 oxide and nitride films the median was 0.8 too, but that range was 0.5 to 1.6, and it predicted the changes between one laboratory's films no better than assuming none. In–Zn and In–Ga–Zn oxides read 0.45 to 0.75, and no oxide of Hf or Zr could be checked. Other temperatures are nearly unchecked, and the cold values can be much lower still, as Si₃N₄'s was at 100 K.", "at_300_k_w_per_m_k": 0.829, "along_x_y_and_z_at_300_k_w_per_m_k": [0.877, 0.786, 0.824], "by_temperature_w_per_m_k": {"100 K": 0.391, "150 K": 0.549, "200 K": 0.671, "250 K": 0.762, "300 K": 0.829, "400 K": 0.916, "500 K": 0.965, "600 K": 0.996}}, "dielectric_response": {"method": "Perturbation theory in r²SCAN+rVV10 by our DFT code, on a shifted 2×2×2 mesh, with the ions' part from the harmonic modes at Γ. One soft mode can dominate that part in a cell.", "known_error": "These weren't themselves checked against measurements. In 356 oxide cells both constants were a median 2% above those of a method in VASP, whose static constant erred by about 25% against measured oxides. That one was 1.6 to 1.8 times too high for five of nine films with much La or Zr, and only 0.4 to 0.6 of the four highest measured constants, those of Nb₂O₅, SrTa₂O₆, LaLuO₃ and a bismuth borate.", "electronic_dielectric_constant": 4.7, "static_dielectric_constant": 21.3, "mean_born_charges_e": {"Hf": 5.25, "Nb": 5.84, "O": -2.51, "Ti": 4.96}}, "notes_on_the_results": {"remarks": ["1 of the 6 melts showed Bragg peaks at first, and ended amorphous only when cooled again, faster."]}, "run_times": ["r²SCAN+rVV10 relaxation, perturbation theory with a field and Allen–Feldman sums in our DFT code (100 atoms): 713 s on 16 vCPUs (AMD EPYC)."]}